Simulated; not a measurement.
{"formula": "HfRh6As4", "space_group": "P-6m2", "property": "relaxed structure and formation energy", "method": {"name": "r²SCAN", "program": "dft", "known_error": "On compounds other than oxides and halides in our tests, it missed measured formation enthalpies by 0.06 eV per atom and volumes by 1.6% on average. Its competing phases and elements may have used any of our builds. Put on one zero, their energies agreed within 0.13 meV per atom in nine of ten, but about one magnetic run in fifty ended in another state."}, "notes": ["A learned potential took the relaxation's first steps, and DFT finished it. No distortion of lower symmetry was looked for, except any that an order of spins or orbitals brings, so the crystal may be unstable against one.", "The values with spin–orbit coupling rest on a further run, with no atom moved. All the others leave it out.", "The hull is built from a list of measured and predicted phases of these elements, in the same method. Most of those were relaxed by a learned potential and then loosely by DFT, which in a few left the potential's cell as it was.", "In our tests the cohesive energies of 22 transition metals missed by 0.4 eV per atom on average, and a compound carries its elements' errors in proportion.", "The states at the Fermi level are averaged over about 0.1 eV.", "A label such as Rh1 counts that element's sites, in the structure's order.", "The formation energy is relative to hcp Hf, fcc Rh and black As (not its usual form).", "Our list of phases has no other structure of this formula, so none was compared."], "values": {"formation_energy_eV_per_atom": -0.6, "energy_above_hull_meV_per_atom": 79, "cohesive_energy_eV_per_atom": 5.19, "band_gap_eV": 0.0, "states_at_fermi_level_per_eV_per_atom": 0.49, "unenhanced_sommerfeld_coefficient_mJ_per_K2_per_mol_of_atoms": 1.14, "density_g_per_cm3": 10.83, "volume_Å3_per_atom": 15.27, "magnetic_order": "none", "formation_energy_with_spin_orbit_eV_per_atom": -0.596, "band_gap_with_spin_orbit_eV": 0.0, "states_at_fermi_level_with_spin_orbit_per_eV_per_atom": 0.48, "dimensions_of_bonding": 3, "is_polar": false, "nearest_neighbours_Å": {"Rh–As": 2.36, "Hf–Rh": 2.97}, "neighbours": {"Hf": "6 Rh at 2.97 Å, 6 As at 3.00 Å and 2 Hf at 3.67 Å [HfAs₆ trigonal prism; 6 more Rh at 3.66 Å]", "Rh1": "5 As (1 at 2.50 and 4 at 2.54 Å) and 6 Rh (4 at 2.90 and 2 at 2.93 Å)", "Rh2": "4 As (2 at 2.36 and 2 at 2.61 Å), 4 Rh at 2.90 Å and 2 Hf at 2.97 Å [RhAs₄ tetrahedron, uneven bonds, angles 89 to 122°]", "As1": "9 Rh (3 at 2.50 and 6 at 2.61 Å)", "As2": "6 Rh (2 at 2.36 and 4 at 2.54 Å) and 2 Hf at 3.00 Å"}, "lowest_mixture_of_other_formulas": [{"formula": "Hf2Rh5As", "space_group": "Pbam", "share_of_atoms": 0.364, "formation_energy_eV_per_atom": -0.911, "structure_is_by_analogy": true}, {"formula": "RhAs2", "space_group": "P2_1/c", "share_of_atoms": 0.318, "formation_energy_eV_per_atom": -0.568, "structure_is_from": "the Materials Project"}, {"formula": "Rh2As", "space_group": "Fm-3m", "share_of_atoms": 0.318, "formation_energy_eV_per_atom": -0.525, "structure_is_from": "the Materials Project"}], "energy_above_that_mixture_meV_per_atom": 79}, "structure": {"cell": {"a": 7.265, "c": 3.673}, "sites": [["Hf", "1a", 0, 0, 0], ["Rh", "3j", 0.5322, 0.4678, 0], ["Rh", "3k", 0.1858, 0.8142, 0.5], ["As", "1c", "1/3", "2/3", 0], ["As", "3k", 0.811, 0.189, 0.5]], "relaxed_in": "r²SCAN", "before_relaxation": {"source": "a calculated one, made by putting other elements into a structure from the Materials Project or the Crystallography Open Database and relaxing it with the learned potential PET-OMat", "space_group": "P-6m2", "cell": {"a": 7.302, "c": 3.704}, "sites": [["Hf", "1a", 0, 0, 0], ["Rh", "3j", 0.533, 0.467, 0], ["Rh", "3k", 0.187, 0.813, 0.5], ["As", "1c", "1/3", "2/3", 0], ["As", "3k", 0.8102, 0.1898, 0.5]]}}, "notes_on_the_results": {"notes": ["Through its 6 As, Hf shares faces with 2 Hf, edges with 12 Rh, and corners with 12 Rh. Through its 5 As, Rh1 shares edges with 2 Hf and 8 Rh, and corners with 4 Hf and 12 Rh (Rh–As–Rh 120 to 135°). Through its 4 As, Rh2 shares edges with 2 Hf and 6 Rh, and corners with 14 Rh (Rh–As–Rh 89 to 138°).", "No lower state came from starting with parallel or opposed spins."]}, "run_times": {"relaxation_and_ground_state": ["r²SCAN single point, 10 runs (11 atoms): from 10 s (250 k-points, light settings) to 38 s (250 k-points, spin-polarised, light settings) on 4 vCPUs (AMD EPYC), summing to 3.7 min.", "r²SCAN single point, 3 runs (spin-polarised, light settings): from 16 s (11 atoms, 250 k-points) to 51 s (22 atoms, 180 k-points) on 16 vCPUs (AMD EPYC), summing to 88 s.", "r²SCAN relaxation (11 atoms, 250 k-points, 5 steps): 28 s on 4 vCPUs (AMD EPYC).", "r²SCAN single point with band energies (11 atoms, 396 k-points, bands at 132 k-points): 12 s on 16 vCPUs (AMD EPYC).", "r²SCAN single point with density of states (11 atoms, 128 k-points, 1,024-point k-mesh for the density of states): 19 s on 4 vCPUs (AMD EPYC).", "r²SCAN+SOC single point with density of states (11 atoms, 128 k-points, 1,024-point k-mesh for the density of states): 27 s on 16 vCPUs (AMD EPYC).", "Together these used 52 vCPU-minutes."]}}